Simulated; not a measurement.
{"formula": "HgFeBr4", "space_group": "P-42c", "property": "Mössbauer parameters", "of": {"nucleus": "57Fe"}, "method": {"name": "r²SCAN+rVV10", "program": "dft", "known_error": ""}, "notes": ["The parameters are for atoms at rest. Velocities are for the γ ray of 14.41 keV. They are calculated without the U, on the structure and in the magnetic order that r²SCAN+U+rVV10 gave. The splitting has the sign of eQVzz, for the excited level's tabulated quadrupole moment Q of +160 mb (Stone, IAEA, INDC(NDS)-0833, 2021).", "The isomer shift is against α-iron, at room temperature, from the density at the nucleus by a straight line that is fitted to the measured shifts of 37 sites. It puts iron(III) oxides about 0.1 mm/s too high, and high-spin iron(II) salts as much too low. A negative field opposes the moment. The field isn't given as a value for a crystal with a gap, or with O, S, F, Cl or Br, since in high-spin iron(III) salts the functional gives only about 55% of the measured one, and in high-spin iron(II) salts the orbital and dipolar parts, which are left out, can cancel most of it.", "Spin–orbit coupling is left out, which can move the gradients at and beside Hg. In our tests it moved some heavy elements' by next to nothing, and Bi's in Bi₂Se₃ by over half.", "The gradients are those of the magnetic state, whose order, uneven filling of the orbitals or slight distortion can give a site a gradient or an asymmetry that the structure's symmetry forbids.", "Where the asymmetry is near 1, the signs and Vzz's axis say little.", "The remaining notes are on the crystal's structure and ground state.", "In our tests on five chlorides and bromides, the gap in r²SCAN with a U was up to 1.5 eV too narrow.", "r²SCAN+U+rVV10 can choose the wrong magnetic order, or give one to a crystal that really has none."], "caution": "The crystal's structure or ground state is in some doubt; see the notes after the results.", "values": {"sites": {"Fe": {"isomer_shift_mm_per_s": 0.75, "quadrupole_splitting_mm_per_s": 3.07, "Vzz_1e21_V_per_m2": 16.3, "asymmetry": 0.93, "Vzz_axis": "along c", "contact_hyperfine_field_T": null, "spin_moment_in_atomic_sphere_μB": 3.48}}}, "structure": {"cell": {"a": 5.709, "c": 11.605}, "sites": [["Hg", "2e", 0, 0, 0], ["Fe", "2b", 0.5, 0, 0.25], ["Br", "8n", 0.269, 0.2685, 0.6299]], "relaxed_in": "r²SCAN+U+rVV10 (U = 2.5 eV on Fe)", "starting_structure": "a calculated one from the Alexandria database"}, "ground_state": {"method": "r²SCAN+U+rVV10", "program": "dft", "energy_above_hull_meV_per_atom": 67, "magnetic_order": "antiferromagnetic", "kind_of_order_is_decided_in_this_method": false}, "notes_on_the_results": {"notes": ["At Fe the calculation gives a contact hyperfine field of −14.6 T.", "By Löwdin's projections, Fe's d orbitals hold 6.36 electrons, and dxy + dx²−y² − (dxz + dyz)/2 − dz² is +0.75, with z along the axis of Vzz. These counts move charge from anions to cations, so they compare only between sites with like neighbours, and to about 0.03 electron. A positive imbalance makes Vzz more positive, but uneven p orbitals, which aren't counted, often outweigh it.", "The remaining notes are on the crystal's structure and ground state.", "The magnetic order is undecided, since the lowest states are too close to rank with confidence.", "The electrons with a U may settle in several states, and this is the lowest that a search found in this cell."]}, "run_times": {"this_property": ["r²SCAN+rVV10 single point (12 atoms, 32 k-points, spin-polarised): 1.7 min on 4 vCPUs (Intel Xeon).", "r²SCAN+rVV10 single point, 2 runs (12 atoms, 100 k-points, spin-polarised): 37 to 63 s each on 16 vCPUs (Intel Xeon).", "r²SCAN+rVV10 single point with electric field gradients (12 atoms, 100 k-points, spin-polarised): 29 s on 16 vCPUs (AMD EPYC).", "Together these used 41 vCPU-minutes."]}}